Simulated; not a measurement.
{"formula": "Ba3ThSe5S2", "space_group": "Imm2", "property": "point defect", "of": {"defect": "N on S's site"}, "method": {"name": "DD-RSH-CAM supercell at one k-point, with the atoms held where r²SCAN+rVV10 left them after a search in PBEsol, and corrected for its size", "program": "VASP 6.6.1, with our DFT code for the band gap and the permittivities, and pydefect 0.10.1 for the correction", "known_error": "Four deep acceptors' levels were 0.4 to 1.2 eV deeper than measured."}, "notes": ["Charges from +1 to −1 were calculated, in a supercell of 55 atoms whose images lie 11.7 Å apart. There, at one mean-value k-point, away from Γ, VASP relaxed ten defect structures with PBEsol, and then, with r²SCAN+rVV10, the best at each charge that the defect held. A relaxation stops, often at its first step in the second functional, once it is predicted to gain under 4 meV more in the first or 8 meV in the second, and that gain is counted. One that runs out of steps may have up to 50 meV left. The size correction (after Kumagai and Oba) uses a static permittivity of 10.3 to 13.3 by axis.", "Only the nearest neighbours are listed, so longer bonds may be left out.", "The remaining notes are on the crystal's structure and ground state.", "The gap in r²SCAN+rVV10 is typically 20 to 30% too narrow, by our tests."], "structure": {"cell": {"a": 5.818, "b": 12.45, "c": 9.342}, "sites": [["Ba", "2a", 0, 0, 0], ["Ba", "4d", 0, 0.2625, 0.2986], ["Th", "2b", 0, 0.5, 0.92], ["Se", "2a", 0, 0, 0.3603], ["Se", "4d", 0, 0.2652, 0.9537], ["Se", "4d", 0, 0.4046, 0.6177], ["S", "4c", 0.3196, 0, 0.7088]], "relaxed_in": "r²SCAN+rVV10", "starting_structure": "a calculated one, made by putting other elements into a structure from the Materials Project or the Crystallography Open Database and relaxing it with the learned potential PET-OMat"}, "values": {"host_band_gap_eV": 2.95, "stable_charges": [1, 0, -1], "transition_levels": [{"charges": "+1/0", "above_valence_band_eV": 0.54, "below_conduction_band_eV": 2.41}, {"charges": "0/-1", "above_valence_band_eV": 1.7, "below_conduction_band_eV": 1.25}]}, "ground_state": {"method": "r²SCAN+rVV10", "program": "our DFT code", "energy_above_hull_meV_per_atom": 33, "magnetic_order": "none"}, "notes_on_the_results": {"notes": ["VASP then ran DD-RSH-CAM on three of the defect's structures and on the perfect cell, with the atoms held. Those are the states that were stable in r²SCAN or might become so, and the hybrid hasn't tested any other charge. The valence-band top is the perfect cell's highest level, moved by r²SCAN's step from its k-point to the true top, and the gap of 3.0 eV is DD-RSH-CAM's by our DFT code. These values leave out spin–orbit coupling, which narrows the ground state's gap by 0.05 eV. DD-RSH-CAM's share of exact exchange falls from 100% at short range to 18% at long range, which is the inverse of the crystal's electronic permittivity, and is half way between at 0.4 Å. Where a band edge is made of f levels, DD-RSH-CAM's gap can be far too wide. In our tests of CeO₂ and ThO₂, whose f shells are empty, it is 5.0 and 7.3 eV, where HSE06 gives 3.6 and 6.1.", "As the Fermi level rises through the gap, the defect's charge goes from +1 to 0, then −1. (+1/0) lies 0.54 eV above the valence-band top and 2.41 eV below the conduction-band bottom. (0/−1) lies 1.70 eV above the valence-band top and 1.25 eV below the conduction-band bottom.", "Counting from the valence-band top, the study from r²SCAN+rVV10's energies, in HSE06's gap of 2.5 eV, has (+1/0) at 0.14 eV; (0/−1) at 1.10 eV. That puts (+1/0) 2.34 eV and (0/−1) 1.38 eV below HSE06's conduction-band bottom.", "At a charge of −1, it has 1 S at 1.76 Å, where S had 1 S at 2.10 Å, and lies 0.5 Å off the site. At a charge of 0, with one unpaired electron and 70% of the atoms' spin on one N, it has 1 S at 1.67 Å, where S had 1 S at 2.10 Å, and lies 0.6 Å off the site. At a charge of +1, it has 1 S at 1.76 Å and 1 Se at 2.07 Å, where S had 1 S at 2.10 Å, and lies 1.6 Å off the site."]}, "run_times": {"this_property": ["Our DFT code, r²SCAN DFPT permittivity and Born charges with their ground state (11 atoms, 45 k-points, further k-points of its own for the field's response): 27 s on 16 vCPUs (AMD EPYC).", "Our DFT code, RPA@r²SCAN dielectric matrix at one q-point with its ground state (11 atoms, 3 k-points, 1,411 empty bands, 150 eV screening cutoff): 68 s on 16 vCPUs (Intel Xeon).", "Our DFT code, DD-RSH-CAM single point (11 atoms, 32 k-points): 2.1 min on 16 vCPUs (Intel Xeon).", "Our DFT code, DD-RSH-CAM's screened stand-in single point with band energies (11 atoms, 32 k-points, bands at 2 k-points): 3.1 min on 16 vCPUs (Intel Xeon).", "Our DFT code, r²SCAN single point, 2 runs (11 atoms): 14 s (32 k-points) and 29 s (135 k-points) on 4 vCPUs (Intel Xeon).", "Our DFT code, r²SCAN single point with band energies, 4 runs (11 atoms): from 14 s (32 k-points, bands at 17 k-points) to 38 s (32 k-points, bands at 57 k-points) on 4 vCPUs, summing to 93 s.", "Our DFT code, HSE06 single point with band energies (11 atoms, 32 k-points, bands at 2 k-points): 1.9 min on 16 vCPUs (Intel Xeon).", "Our DFT code, r²SCAN DFPT Γ-point phonons, permittivity and Born charges with their ground state (11 atoms, 45 k-points, further k-points of its own for the field's response): 35 s on 16 vCPUs (AMD EPYC).", "pydefect, finite-size charge corrections, 11 runs: 1 to 3 s each on 4 vCPUs, summing to 22 s.", "Its runs, timed or not, include those on the perfect crystal, and the semilocal search for the defect's structures."]}}